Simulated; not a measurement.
{"formula": "Ba2MgC6O6N6", "space_group": "R-3", "property": "point defect", "of": {"defect": "La on Ba's site"}, "method": {"name": "r²SCAN supercell at one k-point, searched from several starting structures in PBEsol, corrected for its size, and set against HSE06's band edges", "program": "VASP 6.6.1, with our DFT code for the band edges and the permittivity, and pydefect 0.10.1 for the correction"}, "notes": ["Charges from +1 to −1 were calculated, in a supercell of 84 atoms whose images lie 9.9 Å apart. There, at one mean-value k-point, away from Γ, VASP relaxed eleven defect structures with PBEsol, and then, with r²SCAN, the best at each charge that the defect held. A relaxation stops, often at its first step in the second functional, once it is predicted to gain under 4 meV more in the first or 8 meV in the second, and that gain is counted. One that runs out of steps may have up to 50 meV left. The size correction (after Kumagai and Oba) uses a static permittivity of 6.9 to 8.7 by axis.", "Where La has a partly filled d or f shell, its levels are less sure, since r²SCAN misplaces such a shell.", "The remaining notes are on the crystal's structure and ground state.", "The gap in r²SCAN is typically 20 to 30% too narrow, by our tests."], "caution": "Some of these results are doubtful; see the notes after them.", "values": {"host_band_gap_eV": 5.69, "stable_charges": [1, 0], "further_charges_may_be_stable": true, "transition_levels": [{"charges": "+1/0", "above_valence_band_eV": null, "below_conduction_band_eV": null}], "formation_energy_with_fermi_level_at_valence_band_top_eV": {"+1": -2.37, "0": null, "-1": 7.46}, "formation_energy_with_fermi_level_in_mid_gap_eV": 0.48, "growth_for_these_energies": {"chemical_potentials_from_elements_at_0_K_eV": {"La": -5.46, "Ba": -4.16}, "in_equilibrium_with": ["elemental C", "solid MgO from the Materials Project", "solid BaCO₃ from the Materials Project", "solid BaC₂O₂N₂ from the Materials Project", "solid La₂O₂(CO₃) from the Materials Project"]}, "unpaired_electrons": {"+1": 0, "0": 1}}, "structure": {"cell": {"a": 6.986, "c": 16.975}, "sites": [["Ba", "6c", 0, 0, 0.216], ["Mg", "3a", 0, 0, 0], ["C", "18f", 0.0583, 0.2121, 0.5896], ["O", "18f", 0.0265, 0.7772, 0.0778], ["N", "18f", 0.0595, 0.219, 0.4101]], "relaxed_in": "r²SCAN", "starting_structure": "a measured one from the Crystallography Open Database"}, "ground_state": {"method": "r²SCAN", "program": "our DFT code", "energy_above_hull_meV_per_atom": 2, "magnetic_order": "none"}, "notes_on_the_results": {"notes": ["Aligned by the mean electrostatic potential, HSE06's valence-band top lies 0.60 eV below r²SCAN's, and its conduction-band bottom 0.37 eV above r²SCAN's, whose gap is 4.73 eV with the supercell's settings. Unless it is said below, a deep level stays put while those edges move, so its depth changes by that edge's shift.", "It isn't known whether the defect can turn negative.", "At a charge of +1, it has 6 O at 2.61 to 2.82 Å, 3 N at 2.75 Å and 3 C at 3.24 Å, where Ba had 3 N at 2.82 Å, 6 O at 2.87 to 2.93 Å and 3 C at 3.32 Å. At a charge of 0 the defect has the localised electron. 100% of its orbital is on one La. The La's 6 bonds to O, of 2.61 to 2.82 Å, lengthen by between 0.08 and 0.24 Å, and its 3 bonds to N, of 2.75 Å, lengthen by between 0.03 and 0.06 Å.", "At a charge of −1 it or the atoms near it can rearrange, but the best such structure that was found misses being stable by 0.23 eV where it comes nearest: it has 4 C at 2.43 to 3.30 Å, 5 N at 2.62 to 2.81 Å and 3 O at 2.67 to 2.88 Å, where Ba had 3 N at 2.82 Å, 6 O at 2.87 to 2.93 Å and 3 C at 3.32 Å (of which 3 O are now 3.44 to 3.63 Å away), and lies 0.8 Å off the site.", "By these energies the crystal can't form from N₂ and O₂ at 1000 K and 1 bar (−1.03 eV for N and −1.10 eV for O), so the growth that needs the least of those gases is taken, whether or not it is the best.", "The following capture's numbers are only for information, and aren't settled, since the energy of one of its two charges isn't. At a charge of 0 the defect can capture a hole from the valence-band top, which frees 3.90 eV. The atoms then move, by 2.6 amu^½ Å in mass-weighted distance, and give 0.86 eV to phonons, so the emission peaks at 3.04 eV. Of that relaxation, 0.34 eV is the correction for the cell's size, mostly for the ions' polarisation beyond it. The motion and its forces are only those within the cell. By the forces that set off that motion, the phonons' mean energy is 70 meV, and so the Huang–Rhys factor is 12. That makes the band 0.58 eV wide at half its height in the cold, and 0.62 eV at 300 K. The two states' parabolas cross 2.7 eV up, which is the classical barrier to capture without light. Any error in HSE06's gap passes into these energies.", "At a charge of 0 the electron settles on La, whose empty 4f levels r²SCAN puts too low, so that charge's energy and levels aren't settled.", "These numbers aren't settled, and are only for information. With the Fermi level at the valence-band top, the formation energy came out at 1.53 eV at a charge of 0. A localised carrier's energy is from an orbital of the distorted cell without it, and moves with its band edge from r²SCAN to HSE06. Counted from the valence-band top, the runs put the level (+1/0) at 3.90 eV.", "With the Fermi level less than 2.37 eV above the valence-band top its energy is below zero, so it would form until it had pushed the Fermi level back.", "Only the nearest neighbours are listed, so longer bonds may be left out. HSE06 often makes so wide a gap too narrow, by a few tenths of an eV or, in the widest, by over 2 eV, so levels may lie further from one edge or both than is given, and one just inside the true gap may be missed. The edges' error also passes into the formation energies of charged states, and of those with a shallow or localised carrier."], "on_the_method": {"known_error": "Twenty donors' levels were 0.15 eV from measured ones on average, but the seven deeper than 0.1 eV were 0.4 off and the worst 1.4; formation energies were 0.5 eV off for Schottky and Frenkel pairs, nearly all in halides, and a like calculation of neutral oxygen vacancies was 0.8 eV off."}}, "run_times": {"this_property": ["Our DFT code, r²SCAN single point (21 atoms, 50 k-points): 9 s on 4 vCPUs (AMD EPYC).", "Our DFT code, HSE06 single point with band energies (21 atoms, 3×3×3 k-mesh, bands at 2 k-points): 35 s on 16 vCPUs (AMD EPYC).", "Our DFT code, r²SCAN single point with band energies (21 atoms, 98 k-points, bands at 4 k-points): 12 s on 4 vCPUs (AMD EPYC).", "Our DFT code, r²SCAN DFPT Γ-point phonons, permittivity and Born charges with their ground state (21 atoms, 50 k-points, further k-points of its own for the field's response): 28 s on 16 vCPUs (AMD EPYC).", "pydefect, finite-size charge corrections, 16 runs: 2 to 4 s each on 4 vCPUs, summing to 40 s.", "Its runs, timed or not, include those on the perfect crystal, and any on an element, but not those behind its hull of competing phases."]}}